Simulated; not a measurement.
{"formula": "MnZr(BO3)2", "space_group": "R-3", "property": "lattice thermal conductivity", "of": {"temperature_K": 600}, "method": {"name": "the phonons' Boltzmann equation with three-phonon, four-phonon and isotope scattering but none by spins, and wave-like tunnelling between branches, on forces from r²SCAN+U", "program": "The DFT code, phono3py 4.13 and FourPhonon 1.3, with our own scripts for the force constants", "known_error": "In our test of r²SCAN near 300 K on 44 crystals that are bonded in three dimensions, it lay typically 13% above single crystals' measured values and 50% above polycrystals', and one in ten was off by a factor of 2. None of those was a metal or a magnet, or held hydrogen."}, "notes": ["The crystal is taken as perfectly ordered, and any mixing of its elements on one kind of site, as in a solid solution, would usually lower the conductivity, and greatly if their masses differ widely.", "The conductivity is a mean over directions, for the perfect lattice as it is at 0 K, whether or not that survives to this temperature.", "The force constants were fitted to the forces in 70 randomly displaced supercells, with Born charges found by perturbation theory with PBEsol+U, on the crystal as relaxed in that, with a U of 3.9 eV on Mn.", "The strongest bonds set the cubic forces' share, which says little of a loosely held atom.", "The carriers' medians are weighted by the heat that each mode carries, and that of the free path needn't be the product of the other two. These medians follow whichever modes still carry the heat, so more scattering can raise them.", "Branches are counted from the lowest at each wavevector.", "The phonons' mesh has 1,089 wavevectors, and a listed mode's share of the heat is that of all its equivalent wavevectors together. The modes nearest Γ also stand for the longer waves that the mesh misses, so their shares, and those of the lowest frequencies, depend on the mesh.", "Tunnelling between branches is in the conductivity, and is left out of the shares of the heat and of the medians.", "The heat capacity and the diffusivity too are the vibrations' alone.", "Wavevectors q are in the reciprocal axes of the conventional cell.", "The remaining notes are on the crystal's structure and ground state.", "In our tests on oxides of divalent Mn or Ni, the gap in r²SCAN with a U was mostly too narrow, by up to 1.8 eV.", "r²SCAN+U can choose the wrong magnetic order, or give one to a crystal that really has none."], "values": {"conductivity_W_per_m_K": 3.4, "conductivity_by_axis_W_per_m_K": {"a": 3.8, "b": 3.8, "c": 2.7}, "isotopically_pure_conductivity_W_per_m_K": 3.5, "conductivity_in_100_nm_grains_W_per_m_K": 2.9, "conductivity_by_axis_within_one_100_nm_grain_W_per_m_K": {"a": 3.3, "b": 3.3, "c": 2.1}, "frequency_below_which_heat_is_carried_in_100_nm_grains_cm-1": {"50%": 104, "90%": 336}, "percent_of_heat_by_the_lowest_three_branches_in_100_nm_grains": 71, "lattice_thermal_diffusivity_mm2_per_s": 1.0, "isochoric_heat_capacity_MJ_per_m3_K": 3.39, "heat_carriers": {"median_free_path_nm": 8.9, "median_speed_km_per_s": 3.4, "median_lifetime_ps": 2.4, "percent_of_heat_capacity_that_carries_half_the_heat": 1.1}, "frequency_below_which_heat_is_carried_cm-1": {"50%": 90, "90%": 256}, "percent_of_heat_by_frequency_cm-1": {"0 to 50": 21, "50 to 100": 32, "100 to 150": 22, "150 to 200": 8, "200 to 250": 6, "250 to 300": 2, "300 to 350": 1, "350 to 400": 1, "400 to 450": 2, "over 450": 5}, "percent_of_heat_by_branch": {"1": 23, "2": 27, "3": 25, "4": 3, "5": 3, "6": 2, "7 to 30": 16}, "modes_that_carry_the_most_heat": [{"branch": 2, "at": "q = (1/11, 0, 0)", "equivalent_wavevectors": 6, "frequency_cm-1": 33, "speed_km_per_s": 4.6, "lifetime_ps": 19, "percent_of_heat": 5.2}, {"branch": 3, "at": "q = (1/11, 0, 0)", "equivalent_wavevectors": 6, "frequency_cm-1": 60, "speed_km_per_s": 8.1, "lifetime_ps": 5.9, "percent_of_heat": 5.0}, {"branch": 3, "at": "q = (0, 0, 1/3)", "equivalent_wavevectors": 2, "frequency_cm-1": 46, "speed_km_per_s": 6.3, "lifetime_ps": 22, "percent_of_heat": 4.1}, {"branch": 2, "at": "q = (1/11, 0, 1/3)", "equivalent_wavevectors": 6, "frequency_cm-1": 38, "speed_km_per_s": 3.7, "lifetime_ps": 23, "percent_of_heat": 3.6}, {"branch": 1, "at": "q = (0, 1/11, 1/3)", "equivalent_wavevectors": 6, "frequency_cm-1": 40, "speed_km_per_s": 3.8, "lifetime_ps": 15, "percent_of_heat": 2.5}, {"branch": 3, "at": "q = (0, 1/11, 1/3)", "equivalent_wavevectors": 6, "frequency_cm-1": 69, "speed_km_per_s": 6.7, "lifetime_ps": 4.2, "percent_of_heat": 2.2}, {"branch": 1, "at": "q = (1/11, 0, 1/3)", "equivalent_wavevectors": 6, "frequency_cm-1": 35, "speed_km_per_s": 3.6, "lifetime_ps": 12, "percent_of_heat": 1.7}, {"branch": 3, "at": "q = (1/11, 0, 1/3)", "equivalent_wavevectors": 6, "frequency_cm-1": 76, "speed_km_per_s": 7.3, "lifetime_ps": 2.5, "percent_of_heat": 1.5}], "heat_capacity_weighted_anharmonic_linewidth_percent_of_frequency": 3.5, "cubic_forces_at_classical_thermal_displacements_percent_of_harmonic": 19, "four_phonon_percent_of_heat_carrying_phonons_scattering": 11, "tunnelling_percent_of_conductivity": 14}, "structure": {"cell": {"a": 4.829, "c": 15.471}, "sites": [["Mn", "3a", 0, 0, 0], ["Zr", "3b", 0, 0, 0.5], ["B", "6c", 0, 0, 0.2487], ["O", "18f", 0.0137, 0.2917, 0.2478]], "relaxed_in": "r²SCAN+U (U = 1.7 eV on Mn)", "starting_structure": "a calculated one from the Open Quantum Materials Database"}, "ground_state": {"method": "r²SCAN+U", "program": "dft", "energy_above_hull_meV_per_atom": 9, "magnetic_order": "antiferromagnetic"}, "notes_on_the_results": {"notes": ["The forces are those of the antiferromagnetic state that was calculated, at 0 K. Its spins then have less symmetry than the crystal, so the fit averages the force constants over their domains, and misses the harmonic forces by 0.7%. Heat that the spins carry is left out, and so is their scattering of phonons. That scattering would lower the lattice's part, above all where the spins are disordered. In our test at 300 K, MnF₂, MnO and MnTe, and NiO and Fe₂O₃ with a U, came out at 0.7 to 1.4 times their measured conductivities, but Cr₂O₃ at 3.4 times.", "The conductivity would be 11% higher without four-phonon scattering, and 1% higher in the relaxation-time approximation.", "Our own correction for the longest sound waves, which phono3py's mesh samples poorly, gives 11% of the conductivity.", "The grains' walls are taken to scatter every phonon. The conductivity in grains includes 0.49 W/(m K) of tunnelling, which was calculated again with the walls' scattering added to the modes' widths. The values by axis within one grain include tunnelling.", "Tunnelling isn't calculated again for the mean values without four-phonon scattering and with one isotope of each element, but is held at 0.49 W/(m K).", "By the fitted force constants, the lowest optical mode at Γ is 164 cm⁻¹, with 36% of its kinetic energy on O, 36% on Mn and 26% on Zr; and the lowest mode of the waves that double the cell, at q = (0, 0, 3/2), is 91 cm⁻¹, moving the atoms mostly perpendicular to c, with 56% of its kinetic energy on Zr and 36% on O. A mode can be low because its atoms are heavy, so these shares needn't show which atom is held most loosely.", "A separate calculation of its harmonic spectrum, by frozen waves, found no imaginary mode at its own wavevectors."]}, "run_times": {"this_property": ["Drawing of randomly displaced supercells: 2 s on 4 vCPUs (Intel Xeon).", "r²SCAN+U single point, 74 runs (spin-polarised): from 10 s (60 atoms, 2×2×2 k-mesh) to 33 s (100 atoms, 8 k-points) on 16 vCPUs (AMD EPYC), summing to 23 min.", "PBEsol+U single point (20 atoms, 40 k-points, spin-polarised): 12 s on 4 vCPUs (AMD EPYC).", "PBEsol+U single point (20 atoms, 216 k-points, spin-polarised): 19 s on 16 vCPUs (AMD EPYC).", "PBEsol+U relaxation (20 atoms, 40 k-points, spin-polarised, 6 steps): 12 s on 16 vCPUs (AMD EPYC).", "PBEsol+U single point with band energies, 3 runs (20 atoms, 216 k-points, spin-polarised): from 19 s (bands at 53 k-points) to 32 s (bands at 187 k-points) on 16 vCPUs (AMD EPYC), summing to 72 s.", "PBEsol+U DFPT permittivity and Born charges with their ground state (20 atoms, 40 k-points, further k-points of its own for the field's response, spin-polarised): 30 s on 16 vCPUs (AMD EPYC).", "phono3py and FourPhonon, phonon Boltzmann transport with three-phonon scattering and randomly sampled four-phonon processes, after a fit of force constants to given forces (10 atoms, 1,089 three-phonon q-points): 5.5 min on 16 vCPUs (AMD EPYC).", "Together these used 8.3 vCPU-hours."]}}